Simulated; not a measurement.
{"material": "amorphous SiO₂/largely crystalline HfO₂ with an oxide layer of 75% Al and 25% Hg", "family": "dipole layers between amorphous silica and largely crystalline hafnia", "design": {"dopant": "Al", "codopant": "Hg", "share": 25}, "added_cations_1e14_per_cm2": {"Al": 5.44, "Hg": 1.81}, "method": "Learned potentials made this structure. NEP89 quenched the two films, and PET-MAD relaxed them, and then, with every mass set to 25 u, melted the middle of the stack at 5000 K, held it at 3200 K for 4.5 ps, cooled it to 1400 K in 9 ps and then to 100 K, and relaxed it. r²SCAN at 500 eV (PAW, Γ point, dipole correction) then relaxed it for up to 12 steps, towards 0.12 eV/Å. Atoms tagged 0 stayed where the potentials put them, and those tagged 2 moved as one body. The undoped stacks' and crystalline oxides' values were calculated beforehand in the DFT code, with the same PAW files. A threshold shift is the vacuum step of a blank, which is the same stack with a layer of HfO₂, less this stack's.", "check_against_measurements": "This method missed its check: for six elements, differences between mean shifts were 0.32 V off, where 0.25 was allowed and predicting no change gives 0.44. That supports a large change's direction, and not its size. The other quantities are unchecked. Measured with Al alone, in other stacks: +40 mV for each 10¹⁴/cm² (Suarez-Segovia et al., IEEE Electron Device Letters), and +0.12 V for 0.56 nm of its oxide (Zheng et al., IEEE Transactions on Electron Devices, 2022). No measured shift was compared for Hg.", "limits": "There is no silicon channel, gate metal or fixed charge, and the layer was put at the interface by hand. The potentials have no explicit long-range electrostatics. PET-MAD's energies favour large dipoles more than r²SCAN's do, so it probably exaggerates differences between layers. The slab's free faces can set its gap. The melt's height is fixed by an assumed volume for each oxide, which the added thickness mostly repeats.", "note": "This is one small glass. Its step scatters from glass to glass by 0.6 to 1.2 V, depending on the layer, so only the mean of many is a prediction. A state's shares are as the DFT code divides it among the atoms, and another division would give other shares.", "zero_of_the_shifts": "The blank only adds HfO₂ to HfO₂, which should shift nothing, yet its vacuum step lies 0.26 ± 0.05 V from that of the stack with no layer, for an unknown cause. So the zero of these shifts is unsure by about that much, and those from the blank were mostly more negative than the measured ones.", "threshold_shift_of_all_cells_V": {"mean": -0.363, "standard_error": 0.088, "cells": 101, "mean_from_the_stack_with_no_layer": -0.082}, "r2SCAN": {"vacuum_step_hafnia_less_silica_eV": -1.147, "slab_gap_eV": 3.769, "highest_filled_state_shares": {"O": 0.94, "Si": 0.0, "Hf": 0.03, "Hg": 0.01, "Al": 0.03}, "lowest_empty_state_shares": {"O": 0.56, "Si": 0.03, "Hf": 0.03, "Hg": 0.31, "Al": 0.07}, "threshold_shift_V": -0.249, "largest_force_left_eV_per_angstrom": 0.598, "dopants": {"Al": {"effective_coordination_number": 4.05, "oxygen_bond_angstrom": 1.772, "share_of_its_oxygens_on_Si": 0.25, "share_of_its_oxygens_on_Hf": 0.65}, "Hg": {"effective_coordination_number": 1.97, "oxygen_bond_angstrom": 1.974, "share_of_its_oxygens_on_Si": 0.25, "share_of_its_oxygens_on_Hf": 0.25}}, "Si_O_Si_bridges": 46, "oxygens_on_one_Si": 5, "O_O_bonds": 0}, "structure_from_the_learned_potentials": {"cell_angstrom": [10.5, 10.5, 29.0], "elements": "O O Si O Si O O O O O Si Si O O O O O O O Si O O Si O O O O O Si O O O O Si O Si O Si O O Si O O O Si O O O Si O Si Si Si Si Si O O O O O O O O O Si Si Si Si O Si O Si O O O Hf O O O O O O O Hf Hf O O O O O Hf Hf O O O O O O Hf Hf O O Hf O Hf O O Hf Hf O Hf Hf O O Hf O Hf O O Hf O O O O O O Hf O Hf O O Hf O O O Hf O Hf Hf O O Hf Hf O O O O O O Hg O O Al Al O Al Al O Al Hg O Al O", "tags": "1110110010000111110001001100101010111010100110110100000000110000011111112122121211122221112122111121111112211221122212222121222211221112112221121111111111111111111", "positions_angstrom": [[0.316, 1.565, 15.735], [10.2, 4.676, 9.719], [2.397, 0.272, 9.655], [2.556, 7.418, 8.924], [9.861, 2.957, 15.513], [7.007, 1.573, 13.031], [2.048, 0.667, 8.097], [3.734, 3.728, 6.164], [1.392, 9.579, 10.074], [0.396, 8.59, 7.88], [4.088, 7.032, 8.574], [5.14, 9.681, 7.045], [4.251, 5.845, 7.487], [1.85, 1.069, 13.242], [3.863, 10.129, 10.022], [7.565, 4.098, 12.612], [0.143, 7.323, 10.056], [0.736, 5.682, 11.924], [7.866, 5.01, 7.775], [4.957, 4.532, 6.848], [5.914, 10.472, 8.247], [8.157, 0.042, 9.649], [1.022, 4.642, 8.738], [4.654, 8.32, 7.784], [6.294, 1.695, 10.586], [6.206, 8.9, 10.314], [7.579, 8.41, 8.076], [7.849, 2.363, 8.514], [8.282, 2.671, 12.712], [9.134, 9.117, 6.003], [0.355, 4.185, 15.596], [1.551, 3.405, 7.826], [7.05, 4.378, 10.115], [1.189, 8.236, 9.228], [5.255, 10.376, 12.267], [10.139, 5.969, 10.753], [4.23, 8.084, 11.813], [7.139, 3.821, 8.594], [3.475, 5.618, 12.0], [9.204, 5.132, 5.632], [2.106, 4.915, 11.51], [6.347, 9.361, 5.97], [3.873, 10.435, 6.372], [2.2, 4.85, 9.864], [4.856, 9.377, 11.072], [7.524, 7.031, 5.889], [6.087, 6.085, 12.021], [2.008, 3.503, 12.268], [2.306, 0.413, 6.514], [2.177, 1.535, 10.614], [7.704, 5.474, 6.226], [7.001, 9.549, 9.07], [0.225, 5.644, 6.02], [2.143, 3.384, 6.284], [7.676, 8.526, 6.45], [5.615, 3.677, 8.065], [6.231, 4.824, 5.82], [2.024, 1.841, 5.78], [4.853, 6.501, 9.859], [8.775, 2.176, 11.218], [0.423, 7.21, 5.564], [0.58, 5.734, 7.613], [1.295, 9.807, 5.848], [1.266, 4.502, 5.455], [0.193, 8.676, 6.288], [4.659, 6.559, 11.46], [7.325, 5.207, 11.469], [7.831, 1.591, 9.993], [8.64, 6.136, 11.303], [5.625, 1.424, 12.04], [4.207, 2.168, 12.164], [2.56, 1.998, 12.133], [9.291, 6.828, 21.71], [4.043, 2.964, 19.592], [7.542, 9.581, 23.484], [5.794, 8.292, 23.104], [4.195, 0.322, 19.766], [2.296, 4.308, 21.521], [0.268, 9.652, 17.585], [4.045, 1.898, 23.543], [7.394, 7.172, 16.195], [7.191, 1.156, 15.602], [8.774, 2.916, 16.707], [9.298, 3.05, 23.109], [0.543, 0.464, 22.01], [5.799, 4.3, 21.524], [0.547, 1.898, 23.537], [8.896, 7.824, 18.64], [0.705, 0.335, 19.859], [7.383, 2.927, 19.093], [9.292, 8.293, 23.103], [9.469, 9.627, 19.362], [4.039, 9.582, 23.478], [7.543, 7.141, 23.531], [3.961, 5.486, 19.8], [2.405, 2.646, 17.817], [2.019, 5.427, 17.792], [7.471, 5.36, 19.905], [7.543, 5.709, 22.004], [7.517, 1.477, 17.608], [0.53, 5.38, 19.931], [9.249, 0.875, 18.268], [5.768, 9.468, 19.428], [0.359, 2.942, 19.149], [2.246, 9.376, 19.33], [4.04, 7.143, 23.53], [4.043, 4.338, 23.476], [2.222, 4.065, 19.301], [0.79, 1.301, 17.859], [0.539, 9.584, 23.475], [4.042, 5.712, 22.004], [7.507, 6.419, 17.941], [7.535, 10.44, 19.931], [7.547, 1.896, 23.545], [4.044, 0.464, 22.016], [0.545, 4.339, 23.472], [4.091, 6.875, 18.078], [5.797, 9.551, 21.526], [2.294, 6.831, 21.706], [5.798, 3.047, 23.111], [2.296, 1.579, 21.722], [9.297, 5.332, 18.011], [5.793, 6.825, 21.714], [5.656, 5.283, 17.794], [2.291, 9.554, 21.52], [9.296, 4.304, 21.521], [2.296, 3.05, 23.106], [5.796, 1.575, 21.729], [6.256, 8.768, 15.996], [5.307, 1.892, 17.442], [9.294, 1.579, 21.725], [7.545, 0.462, 22.017], [0.598, 8.242, 19.849], [4.567, 7.808, 16.397], [0.305, 6.969, 16.382], [2.292, 8.295, 23.1], [9.408, 0.223, 13.679], [5.673, 4.138, 19.426], [0.542, 5.714, 21.999], [7.548, 4.337, 23.479], [9.287, 9.554, 21.524], [9.157, 3.976, 19.43], [0.273, 6.791, 18.503], [0.544, 7.143, 23.526], [5.014, 2.845, 14.634], [3.938, 8.296, 19.528], [6.607, 10.019, 17.606], [4.947, 10.45, 15.338], [2.183, 7.964, 17.751], [3.155, 9.812, 14.976], [9.27, 2.812, 13.97], [6.078, 7.638, 18.698], [5.43, 1.592, 15.678], [1.016, 8.563, 16.446], [7.056, 9.185, 14.281], [3.808, 1.588, 18.421], [7.78, 0.21, 14.178], [2.608, 0.262, 17.833], [1.318, 5.526, 16.051], [3.885, 4.42, 14.87], [2.676, 5.953, 15.098], [0.488, 0.478, 14.242], [1.17, 9.424, 14.913]]}, "structure_after_r2SCAN": {"cell_angstrom": [10.5, 10.5, 29.0], "elements": "O O Si O Si O O O O O Si Si O O O O O O O Si O O Si O O O O O Si O O O O Si O Si O Si O O Si O O O Si O O O Si O Si Si Si Si Si O O O O O O O O O Si Si Si Si O Si O Si O O O Hf O O O O O O O Hf Hf O O O O O Hf Hf O O O O O O Hf Hf O O Hf O Hf O O Hf Hf O Hf Hf O O Hf O Hf O O Hf O O O O O O Hf O Hf O O Hf O O O Hf O Hf Hf O O Hf Hf O O O O O O Hg O O Al Al O Al Al O Al Hg O Al O", "tags": "1110110010000111110001001100101010111010100110110100000000110000011111112122121211122221112122111121111112211221122212222121222211221112112221121111111111111111111", "positions_angstrom": [[0.789, 1.102, 15.362], [10.223, 4.677, 9.737], [2.424, 0.252, 9.639], [2.556, 7.418, 8.924], [10.385, 2.529, 15.226], [7.563, 1.17, 12.78], [2.048, 0.667, 8.097], [3.734, 3.728, 6.164], [1.397, 9.582, 10.073], [0.396, 8.59, 7.88], [4.088, 7.032, 8.574], [5.14, 9.681, 7.045], [4.251, 5.845, 7.487], [2.346, 0.916, 13.044], [3.865, 10.073, 10.068], [7.67, 3.846, 12.589], [0.15, 7.312, 10.069], [0.82, 5.668, 11.927], [7.866, 5.01, 7.775], [4.957, 4.532, 6.848], [5.914, 10.472, 8.247], [8.191, 0.027, 9.6], [1.022, 4.642, 8.738], [4.654, 8.32, 7.784], [6.465, 1.742, 10.697], [6.252, 8.95, 10.356], [7.579, 8.41, 8.076], [7.849, 2.363, 8.514], [8.59, 2.487, 12.552], [9.134, 9.117, 6.003], [0.979, 3.665, 15.291], [1.551, 3.405, 7.826], [7.094, 4.38, 10.112], [1.189, 8.236, 9.228], [5.245, 10.466, 12.305], [10.185, 5.953, 10.792], [4.41, 8.078, 11.924], [7.139, 3.821, 8.594], [3.531, 5.633, 11.912], [9.204, 5.132, 5.632], [2.174, 4.898, 11.476], [6.347, 9.361, 5.97], [3.873, 10.435, 6.372], [2.226, 4.849, 9.831], [4.913, 9.416, 11.129], [7.524, 7.031, 5.889], [6.136, 5.925, 12.059], [2.091, 3.471, 12.217], [2.306, 0.413, 6.514], [2.24, 1.596, 10.478], [7.704, 5.474, 6.226], [7.001, 9.549, 9.07], [0.225, 5.644, 6.02], [2.143, 3.384, 6.284], [7.676, 8.526, 6.45], [5.615, 3.677, 8.065], [6.231, 4.824, 5.82], [2.024, 1.841, 5.78], [4.915, 6.581, 9.861], [9.052, 2.198, 11.003], [0.423, 7.21, 5.564], [0.58, 5.734, 7.613], [1.295, 9.807, 5.848], [1.266, 4.502, 5.455], [0.193, 8.676, 6.288], [4.762, 6.548, 11.469], [7.41, 5.066, 11.527], [7.926, 1.58, 9.966], [8.707, 6.025, 11.423], [5.803, 1.501, 12.202], [4.376, 2.337, 11.887], [2.775, 2.028, 11.949], [10.003, 6.248, 21.149], [4.721, 2.39, 19.103], [8.253, 9.001, 22.923], [6.506, 7.712, 22.543], [4.89, -0.253, 19.204], [3.008, 3.728, 20.959], [0.956, 9.113, 17.059], [4.757, 1.318, 22.982], [8.173, 6.773, 15.671], [7.941, 0.605, 15.25], [9.384, 2.485, 16.516], [10.009, 2.47, 22.547], [1.255, -0.116, 21.449], [6.511, 3.72, 20.962], [1.259, 1.318, 22.976], [9.579, 7.287, 18.122], [1.428, -0.219, 19.316], [8.034, 2.292, 18.743], [10.004, 7.713, 22.542], [10.18, 9.059, 18.829], [4.75, 9.002, 22.917], [8.254, 6.561, 22.97], [4.686, 4.915, 19.233], [3.114, 2.138, 17.27], [2.774, 4.931, 17.282], [8.176, 4.777, 19.311], [8.255, 5.129, 21.443], [8.164, 0.811, 17.33], [1.25, 4.841, 19.367], [9.973, 0.333, 17.784], [6.418, 8.839, 18.903], [1.073, 2.407, 18.641], [2.957, 8.828, 18.772], [4.752, 6.563, 22.969], [4.755, 3.758, 22.915], [2.928, 3.528, 18.777], [1.491, 0.782, 17.376], [1.251, 9.004, 22.914], [4.753, 5.131, 21.443], [8.189, 5.889, 17.37], [8.212, 9.924, 19.321], [8.259, 1.316, 22.984], [4.756, -0.116, 21.455], [1.257, 3.759, 22.91], [4.764, 6.285, 17.51], [6.509, 8.971, 20.964], [3.006, 6.251, 21.145], [6.509, 2.466, 22.55], [3.008, 0.998, 21.161], [9.996, 4.842, 17.459], [6.505, 6.245, 21.153], [6.382, 4.691, 17.199], [3.002, 8.974, 20.959], [10.007, 3.723, 20.96], [3.008, 2.47, 22.545], [6.508, 0.995, 21.168], [6.897, 8.248, 15.423], [6.002, 1.498, 16.944], [10.006, 0.999, 21.163], [8.257, -0.118, 21.456], [1.309, 7.695, 19.301], [5.29, 7.187, 15.834], [1.047, 6.437, 15.829], [3.004, 7.715, 22.538], [10.014, -0.201, 13.255], [6.364, 3.552, 18.86], [1.254, 5.133, 21.437], [8.26, 3.757, 22.918], [9.999, 8.974, 20.963], [9.811, 3.395, 18.792], [0.955, 6.253, 17.967], [1.256, 6.563, 22.965], [5.724, 2.113, 13.911], [4.616, 7.708, 18.975], [7.195, 9.44, 17.107], [5.541, 9.98, 15.083], [2.905, 7.47, 17.164], [3.788, 9.419, 14.486], [9.682, 2.565, 13.733], [6.758, 7.022, 18.2], [6.219, 1.053, 15.243], [1.706, 8.051, 15.906], [7.536, 8.799, 13.675], [4.496, 1.059, 17.896], [8.376, -0.222, 13.66], [3.3, -0.25, 17.299], [2.033, 4.97, 15.586], [4.593, 3.749, 14.338], [3.422, 5.265, 14.626], [1.047, 0.072, 13.871], [1.817, 9.012, 14.416]]}, "run_times": ["melt and quench of 2 cells with the learned potential PET-MAD, 64 runs (163 atoms): 2,232 to 5,127 s each on 4 vCPUs (AMD EPYC, Intel Xeon).", "r²SCAN relaxation, 123 runs (163 atoms): 96 to 1,731 s each on 16 vCPUs (AMD EPYC, Intel Xeon).", "HSE06 single point, 3 runs (163 atoms): 412 to 767 s each on 16 vCPUs (AMD EPYC, Intel Xeon)."]}